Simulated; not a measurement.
{"formula": "PtSnO4", "space_group": "I4_1md", "property": "infrared spectrum", "method": {"name": "r²SCAN, from the harmonic vibrations at Γ and the Born charges", "program": "dft", "known_error": "In our tests of r²SCAN on 200 measured infrared and Raman lines of 41 crystals, half of the frequencies were within 1.6% and nine in ten within 7%, soft ones worst, but no intensity was compared with a measurement."}, "notes": ["By symmetry, the optical modes are 6B1 + 2B2, seen in Raman spectra alone; 5A1 + 9E, seen in both Raman and infrared spectra; and 2A2, seen in neither.", "Only a few kinds of bond are examined in naming a mode's motion, so it may also stretch others.", "The lines are at their harmonic, transverse frequencies. Stability away from Γ wasn't calculated. Intensities are areas, averaged over directions and for a mole of the formula as it's written. A relative one has the largest as 100, and is null where symmetry forbids the line. Brackets give the direction of the field that is absorbed. Only the main shares of the kinetic energy are given.", "The values leave out spin–orbit coupling.", "The remaining notes are on the crystal's structure and ground state.", "In our tests on compounds of Rh, Ir, Pd, Pt or Au with oxygen or a halogen, the gap in r²SCAN was typically 30 to 50% narrower than HSE06's, which may itself be too wide."], "structure": {"cell": {"a": 6.564, "c": 6.4}, "sites": [["Pt", "4a", 0, 0, 0], ["Sn", "4a", 0, 0, 0.4945], ["O", "8b", 0, 0.3073, 0.0001], ["O", "8b", 0, 0.309, 0.4929]], "relaxed_in": "r²SCAN", "starting_structure": "a calculated one, made by putting other elements into a structure from the Materials Project or the Crystallography Open Database and relaxing it with the learned potential PET-OMat"}, "values": {"infrared_active_lines": 14, "strongest_line_cm-1": 688, "its_intensity_km_per_mol": 1143, "total_intensity_km_per_mol": 3724, "highest_polar_longitudinal_frequency_cm-1": 752, "lines": [{"frequency_cm-1": 49, "symmetry": "B2", "relative_intensity": null, "raman_active": true, "kinetic_energy": "O 100%"}, {"frequency_cm-1": 118, "symmetry": "E (⊥ c)", "relative_intensity": 7, "raman_active": true, "kinetic_energy": "Sn 47%, Pt 30%, O 24%"}, {"frequency_cm-1": 165, "symmetry": "B1", "relative_intensity": null, "raman_active": true, "kinetic_energy": "Pt 51%, Sn 43%"}, {"frequency_cm-1": 187, "symmetry": "E (⊥ c)", "relative_intensity": 6, "raman_active": true, "kinetic_energy": "Pt 54%, Sn 36%"}, {"frequency_cm-1": 214, "symmetry": "B2", "relative_intensity": null, "raman_active": true, "kinetic_energy": "O 100%"}, {"frequency_cm-1": 220, "symmetry": "A2", "relative_intensity": null, "raman_active": false, "kinetic_energy": "O 100%"}, {"frequency_cm-1": 236, "symmetry": "E (⊥ c)", "relative_intensity": 1, "raman_active": true, "kinetic_energy": "O 50%, Sn 46%"}, {"frequency_cm-1": 256, "symmetry": "E (⊥ c)", "relative_intensity": 0, "raman_active": true, "kinetic_energy": "O 70%, Pt 24%"}, {"frequency_cm-1": 279, "symmetry": "E (⊥ c)", "relative_intensity": 26, "raman_active": true, "kinetic_energy": "O 45%, Sn 28%, Pt 27%"}, {"frequency_cm-1": 284, "symmetry": "A1 (∥ c)", "relative_intensity": 11, "raman_active": true, "kinetic_energy": "Sn 63%, Pt 34%"}, {"frequency_cm-1": 284, "symmetry": "B1", "relative_intensity": null, "raman_active": true, "kinetic_energy": "Sn 54%, Pt 43%"}, {"frequency_cm-1": 312, "symmetry": "A2", "relative_intensity": null, "raman_active": false, "kinetic_energy": "O 100%"}, {"frequency_cm-1": 550, "symmetry": "E (⊥ c)", "relative_intensity": 2, "raman_active": true, "kinetic_energy": "O 99%", "motion": "stretches Sn–O"}, {"frequency_cm-1": 568, "symmetry": "E (⊥ c)", "relative_intensity": 46, "raman_active": true, "kinetic_energy": "O 95%", "motion": "stretches Pt–O"}, {"frequency_cm-1": 576, "symmetry": "A1 (∥ c)", "relative_intensity": 65, "raman_active": true, "kinetic_energy": "O 91%", "motion": "stretches Sn–O and Pt–O"}, {"frequency_cm-1": 598, "symmetry": "B1", "relative_intensity": null, "raman_active": true, "kinetic_energy": "O 94%", "motion": "stretches Pt–O"}, {"frequency_cm-1": 605, "symmetry": "A1 (∥ c)", "relative_intensity": 31, "raman_active": true, "kinetic_energy": "O 91%", "motion": "stretches Pt–O"}, {"frequency_cm-1": 614, "symmetry": "B1", "relative_intensity": null, "raman_active": true, "kinetic_energy": "O 99%", "motion": "stretches Pt–O and Sn–O"}, {"frequency_cm-1": 615, "symmetry": "E (⊥ c)", "relative_intensity": 29, "raman_active": true, "kinetic_energy": "O 96%", "motion": "stretches Pt–O"}, {"frequency_cm-1": 688, "symmetry": "E (⊥ c)", "relative_intensity": 100, "raman_active": true, "kinetic_energy": "O 93%", "motion": "stretches Sn–O"}, {"frequency_cm-1": 703, "symmetry": "A1 (∥ c)", "relative_intensity": 2, "raman_active": true, "kinetic_energy": "O 100%", "motion": "stretches Pt–O and Sn–O"}, {"frequency_cm-1": 741, "symmetry": "B1", "relative_intensity": null, "raman_active": true, "kinetic_energy": "O 99%", "motion": "stretches Pt–O and Sn–O"}, {"frequency_cm-1": 751, "symmetry": "A1 (∥ c)", "relative_intensity": 0, "raman_active": true, "kinetic_energy": "O 98%", "motion": "stretches Sn–O and Pt–O"}, {"frequency_cm-1": 787, "symmetry": "B1", "relative_intensity": null, "raman_active": true, "kinetic_energy": "O 99%", "motion": "stretches Sn–O"}]}, "ground_state": {"method": "r²SCAN", "program": "dft", "energy_above_hull_meV_per_atom": 18, "magnetic_order": "none"}, "notes_on_the_results": {"notes": ["The Born charges, as means over directions and each element's atoms, are 2.73 for Pt, 4.62 for Sn and −1.84 for O. A line's dipole needn't follow from the mean Born charges, since their principal values run from 2.06 to 3.68 for Pt, from 3.37 to 5.28 for Sn and from −3.06 to −0.81 for O."]}, "run_times": {"this_property": ["r²SCAN DFPT Γ-point phonons, permittivity and Born charges with their ground state (12 atoms, 192 k-points, further k-points of its own for the field's response): 52 s on 16 vCPUs (AMD EPYC)."]}}